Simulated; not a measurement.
{"formula": "CaLaPd4In2", "space_group": "P-6m2", "property": "orbital make-up of the electronic states", "method": {"name": "r²SCAN, with Löwdin's projections of the states", "program": "our DFT code", "known_error": "In our tests on 61 crystals, our DFT code and VASP agreed within 0.05 eV on a centre and 1 point on a share nine times in ten, but another choice of orbitals often changes a share by 10 to 60% of itself, and typically moves a centre by 0.1 eV, or by 0.3 for an early metal's d and 0.7 for a metal's p."}, "notes": ["Our DFT code projects the states on free atoms' orbitals, made orthogonal by Löwdin's method, and our own script averages over energy, so counts and shares are approximate.", "A shell's centre is the mean energy of the middle 80% of its filled states, over all its element's atoms, and its marks are the means around their 10% and 90% points. Its count includes its share of the bonds, so a formally empty shell has one too.", "Energies are from the Fermi level, and states are counted down to −12 eV, or −17 for La 5d, In 5s and In 5p. A shell may have gaps between its marks, so its centre is a mean and needn't be a level. Weight in a distant band can pull a mark far out, and the centre too.", "Densities of states are of both spins, and are converged to about 5%, except beside narrow peaks and in dips. Those at the Fermi level are averaged over about 0.1 eV, so beside a steep edge they take in its tail.", "The rest of the states lies in shells that aren't named, such as most elements' outer s, or in no orbital, as between the atoms. Most metals' empty p shells aren't projected on, so their neighbours' counts and shares take in part of that weight.", "The empty d shell of Ca is projected on for the shares, and not for the counts.", "The d shells of Ca and La are wide enough to take in part of the neighbours' states, so their weight in the filled states and at the Fermi level can be too high.", "The f shell of La is empty in the free atom, so its count is mixed in from other states, and its weight in the filled states and at the Fermi level depends much on the projection.", "These states are calculated without spin–orbit coupling, which would split In 5p."], "values": {"filled_shells": {"La 5d": {"electrons_per_atom": 2.0, "centre_eV": -2.46, "lower_mark_eV": -5.4, "upper_mark_eV": -0.3}, "La 4f": {"electrons_per_atom": 0.2, "centre_eV": -2.38, "lower_mark_eV": -4.0, "upper_mark_eV": -0.3}, "Pd 4d": {"electrons_per_atom": 9.4, "centre_eV": -3.02, "lower_mark_eV": -4.1, "upper_mark_eV": -2.0}, "In 5s": {"electrons_per_atom": 1.3, "centre_eV": -5.85, "lower_mark_eV": -7.2, "upper_mark_eV": -1.4}, "In 5p": {"electrons_per_atom": 2.1, "centre_eV": -2.64, "lower_mark_eV": -4.5, "upper_mark_eV": -0.3}}, "states_at_the_fermi_level_per_eV_per_atom": 0.51, "mean_states_per_eV_per_atom_in_ranges_from_the_fermi_level": {"−1.5 to 0 eV": 0.43, "−0.3 to 0 eV": 0.48, "0 to 0.3 eV": 0.52, "0 to 1.5 eV": 0.54}, "shares_at_the_fermi_level_percent": {"In 5p": 34, "La 5d": 20, "Pd 4d": 18, "Ca 3d": 7, "In 5s": 3, "La 4f": 2, "the rest": 16}, "states_at_the_fermi_level_per_eV_per_atom_of_its_element": {"Ca 3d": 0.3, "La 5d": 0.81, "La 4f": 0.068, "Pd 4d": 0.18, "In 5s": 0.056, "In 5p": 0.69}}, "structure": {"cell": {"a": 4.627, "c": 9.221}, "sites": [["Ca", "1a", 0, 0, 0], ["La", "1d", "1/3", "2/3", 0.5], ["Pd", "2g", 0, 0, 0.3253], ["Pd", "2h", "1/3", "2/3", 0.1702], ["In", "2i", "2/3", "1/3", 0.2389]], "relaxed_in": "r²SCAN", "starting_structure": "a calculated one from the Open Quantum Materials Database"}, "ground_state": {"method": "r²SCAN", "program": "our DFT code", "energy_above_hull_meV_per_atom": 14, "magnetic_order": "none"}, "notes_on_the_results": {"notes": ["Within 1.5 eV of the Fermi level the density of states, per eV and atom and averaged over about 0.1 eV, is highest (0.75) at the upper end of that range. Within 1.5 eV of the Fermi level it is lowest (0.29) at +0.95 eV."]}, "run_times": {"this_property": ["Our DFT code, r²SCAN single point with density of states, 2 runs (8 atoms, 324 k-points, 1,792-point k-mesh for the density of states): 66 to 69 s each on 4 vCPUs (AMD EPYC).", "Of these, the runs added for the analysis of the shells (methods run: r²SCAN) used 4.6 vCPU-minutes.", "Of these, the runs added for the analysis of the Fermi level (methods run: r²SCAN) used 4.4 vCPU-minutes.", "A calculation may also rest on runs that weren't added for it."]}}